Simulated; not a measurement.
{"formula": "ScCo3C", "space_group": "Pm-3m", "property": "magnetocrystalline anisotropy and orbital moments", "method": {"name": "r²SCAN with spin–orbit coupling, by second variation with a local stand-in for r²SCAN's exchange–correlation kernel in the spins' response", "program": "dft", "known_error": "We haven't tested its orbital moments against measurements."}, "notes": ["Orbital moments are means over a site's atoms, within atomic spheres, in second variation, and positive where parallel to the atom's spin.", "The finest k-mesh has 686 points, with 44 empty bands and a smearing of 0.1 eV.", "The remaining notes are on the crystal's structure and ground state.", "r²SCAN puts the magnetic metals Cr, Fe and Co too low in energy beside many of their compounds, so one that has been made can seem unstable, most of all where that element is among its competing phases.", "r²SCAN can give a metal moments that are too large, or that the real one lacks, and can choose the wrong order."], "values": {"anisotropy_constant_MJ_per_m3": null, "spin_magnetisation_T": 0.66, "orbital_moments_μB": {"spins along a": {"Sc": -0.007, "Co": 0.025}}}, "structure": {"cell": {"a": 3.833}, "sites": [["Sc", "1a", 0, 0, 0], ["Co", "3c", 0, 0.5, 0.5], ["C", "1b", 0.5, 0.5, 0.5]], "relaxed_in": "r²SCAN", "starting_structure": "a calculated one from the Materials Project"}, "ground_state": {"method": "r²SCAN", "program": "dft", "energy_above_hull_meV_per_atom": 84, "magnetic_order": "ferromagnetic"}, "notes_on_the_results": {"notes": ["Spin–orbit coupling is added to the collinear state by second variation. In r²SCAN the spin moments within atomic spheres are Sc −0.28, Co 1.24, C 0.05 μB.", "The crystal and its order are cubic, so to second order in the coupling no direction is favoured. The fourth-order constant that is left isn't calculated. In a metal it is usually some hundredths of a MJ/m³, but can be much more where an atom has a large orbital moment."]}, "run_times": {"this_property": ["r²SCAN single point with force-theorem magnetic anisotropy (5 atoms, 686 k-points, spin-polarised): 18 s on 4 vCPUs (AMD EPYC)."]}}